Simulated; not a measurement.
{"formula": "HfTiMoNi", "space_group": "F-43m", "property": "optical response and colour of a metal", "method": {"name": "r²SCAN", "program": "dft", "known_error": "In our tests on 21 metals, its reflectance near 633 nm missed the measured one by 4 percentage points in the median, but by 19 to 28 in copper, TiN and AuAl₂, and in an earlier test by 38 in VN."}, "notes": ["The spectrum is that of independent particles, without local fields or spin–orbit coupling. The free electrons' damping isn't calculated, but taken as 0.1 eV. The transitions between bands are smeared by 0.1 eV, and their lifetimes, which would smooth peaks and dips, are left out.", "A reflectance is a flat surface's at normal incidence, and the colour is that of its mirror reflection in daylight. They and ε are means over polarisations. The film is free-standing and has that mean ε, and the sunlight is AM1.5G. The sphere is far smaller than the wavelength, and a value for a range is a mean over photon energy. The dip is the lowest clear local minimum from 390 to 750 nm, and its place is only rough.", "The lowest plasmon is taken as the first energy at which ε₁ rises through zero with an ε₂ under 2, or under 5 if that zero is sharp. The strongest peak of energy loss can lie far higher. Over 8 eV ε₁ often grazes zero, so the plasmon can be many eV wide, and another zero could have counted. Its energy hasn't been tested against measurement."], "values": {"unscreened_plasma_energy_of_free_electrons_eV": 3.36, "lowest_plasmon_eV": 14.67, "interband_onset_eV": null, "reflectance_percent": {"450 nm": 51, "550 nm": 54, "633 nm": 60, "650 nm": 60}, "permittivity_at_633_nm": {"ε1": -3.9, "ε2": 24}, "dip_in_reflectance": {"wavelength_nm": 470, "reflectance_percent": 47}, "interband_ε2": {"0.5 eV": 90, "0.75 eV": 72, "1 eV": 72, "1.25 eV": 48, "1.5 eV": 36, "2 eV": 23, "3 eV": 26, "5 eV": 9.7}, "plasmonic_quality_−ε1/ε2_at_633_nm": 0.17, "colour_CIELAB": {"L*": 79, "a*": 5, "b*": 3, "C*": 6}, "sunlight_absorbed_by_an_opaque_piece_percent": 37, "daylight_through_a_10_nm_film_percent": 22, "absorption_of_a_small_sphere_in_water_um2_per_um3": {"400 to 700 nm": 11, "700 to 1350 nm": 3.5}, "mean_interband_ε2_from_800_to_2500_nm": 62}, "structure": {"cell": {"a": 6.302}, "sites": [["Hf", "4a", 0, 0, 0], ["Ti", "4b", 0.5, 0.5, 0.5], ["Mo", "4c", 0.25, 0.25, 0.25], ["Ni", "4d", 0.75, 0.75, 0.75]], "relaxed_in": "r²SCAN", "starting_structure": "a calculated one from the Alexandria database"}, "ground_state": {"method": "r²SCAN", "program": "dft", "energy_above_hull_meV_per_atom": 80, "magnetic_order": "none"}, "notes_on_the_results": {"notes": ["The mean ε₁ first rises through zero at 0.42 eV, but with an ε₂ of 111 that is too damped to count as a plasmon. The lowest zero that is sharp, or has little loss, is the plasmon at 14.67 eV.", "Up to 8 eV, the mean ε₂ of the transitions between bands has a local peak of 27 at 2.9 eV. It is already over 1 at 0.3 eV, the lowest energy that is looked at, so no onset is given. A clear window, in which it stays under 1 just above the plasmon, is looked for only where the plasmon lies under 5 eV.", "Between 0.5 and 5 eV, a small sphere of it in water absorbs with its most prominent peak at 2.41 eV, where its cross-section for each volume is 14 μm² per μm³ and ε is 1.4 + 18i. By 5 eV that cross-section has risen further, to 54. The sphere's plasmon needs ε₁ near −3.5 and a small ε₂."]}, "run_times": {"this_property": ["r²SCAN single point with independent-particle optics (4 atoms, 1,024 k-points, 77 bands, k·p interpolation between the k-points): 24 s on 4 vCPUs (Intel Xeon)."]}}